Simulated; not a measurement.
{"formula": "TiTa4Nb4", "space_group": "I4/mmm", "property": "electric field gradients and quadrupole couplings", "method": {"name": "r²SCAN", "program": "dft", "known_error": "In our tests on 74 crystals, none a known magnet or with a U, 83 quadrupole couplings lay typically 10% from the measured ones, but small ones can be far off, and in four salts with nearly degenerate d orbitals Fe's Mössbauer splittings were mostly 1.6 to 3 times too large."}, "notes": ["The gradients are for atoms at rest. Vzz is the tensor's principal value of largest size. A coupling is the size of eQVzz/h, for the isotope's tabulated quadrupole moment Q (Stone, IAEA, INDC(NDS)-0833, 2021).", "Spin–orbit coupling is left out, which can move the gradients at and beside Ta. In our tests it moved some heavy elements' by next to nothing, and Bi's in Bi₂Se₃ by over half."], "caution": "Some of these results are doubtful; see the notes after them.", "values": {"sites": {"Ti": {"Vzz_1e21_V_per_m2": -0.3, "asymmetry": 0.23, "isotope": "49Ti", "quadrupole_coupling_size_MHz": 1.77, "highest_NQR_line_MHz": 0.378}, "Ta": {"Vzz_1e21_V_per_m2": 1.47, "asymmetry": 0.11, "isotope": "181Ta", "quadrupole_coupling_size_MHz": 113, "highest_NQR_line_MHz": 24.1}, "Nb": {"Vzz_1e21_V_per_m2": -1.34, "asymmetry": 0.21, "isotope": "93Nb", "quadrupole_coupling_size_MHz": 10.3, "highest_NQR_line_MHz": 1.72}}}, "structure": {"cell": {"a": 9.88, "c": 3.305}, "sites": [["Ti", "2a", 0, 0, 0], ["Ta", "8h", 0.3333, 0.3333, 0], ["Nb", "8i", 0.3321, 0, 0]], "relaxed_in": "r²SCAN", "starting_structure": "a calculated one from the Alexandria database"}, "ground_state": {"method": "r²SCAN", "program": "dft", "energy_above_hull_meV_per_atom": 26, "magnetic_order": "antiferromagnetic"}, "notes_on_the_results": {"notes": ["At Nb, a coarser mesh of k-points changes the gradient by 7%.", "By Löwdin's projections, Nb's d orbitals hold 4.43 electrons, and dxy + dx²−y² − (dxz + dyz)/2 − dz² is +0.03, with z along the axis of Vzz. These counts move charge from anions to cations, so they compare only between sites with like neighbours, and to about 0.03 electron. A positive imbalance makes Vzz more positive, but uneven p orbitals, which aren't counted, often outweigh it.", "At Ti and Ta, a coarser mesh of k-points may change the gradient by up to a quarter, or by 0.04 × 10²¹ V/m² where it is small.", "The gradients are those of the magnetic state, whose order, uneven filling of the orbitals or slight distortion can give a site a gradient or an asymmetry that the structure's symmetry forbids. Where it makes a site's atoms differ, the largest is given. Vzz runs from −1.34 to −1.23 at Nb. An NQR line leaves out the hyperfine field of that order, which would split it.", "The remaining notes are on the crystal's structure and ground state.", "Only some starts reach its moments, and DFT often gives such a metal moments that the real one lacks, so this one's may not be real."]}, "run_times": {"this_property": ["r²SCAN single point with electric field gradients, 2 runs (18 atoms, spin-polarised): 79 s (288 k-points) and 1.9 min (600 k-points) on 16 vCPUs (AMD EPYC).", "r²SCAN single point (18 atoms, 324 k-points, spin-polarised): 96 s on 16 vCPUs (AMD EPYC).", "Together these used 76 vCPU-minutes."]}}